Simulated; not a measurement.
{"formula": "MnAl", "space_group": "P4/nmm", "property": "magnetic ground state among collinear orders", "method": {"name": "r²SCAN", "program": "dft", "known_error": "On metals of V to Ni other than oxides and halides in our tests, it told rightly whether a magnet has a net moment or is an antiferromagnet in 82 of 96, made strong magnets' net moments 14% too large on average, and gave moments to 13 of 22 that have no magnetic order. Its competing phases and elements may have used any of our builds. Put on one zero, their energies agreed within 0.13 meV per atom in nine of ten, but about one magnetic run in fifty ended in another state."}, "notes": ["The moments are spins alone, and a site's is that within a sphere whose radius is about 0.4 of its atom's shortest bond.", "Plain r²SCAN's moments in the antiferromagnetic metals that we tested were about right where the measured ones are large, but 1 to 2 μB too high where those are about 2 μB or less. Plain r²SCAN also gives moments, small or large, to many metals that have no magnetic order.", "r²SCAN's large moments on Mn made several metals' volumes over 5% too large in our tests."], "caution": "Some of these results are doubtful; see the notes after them.", "structure": {"origin_choice": 2, "cell": {"a": 3.153, "c": 5.702}, "sites": [["Mn", "2c", 0.25, 0.25, 0.1204], ["Al", "2c", 0.25, 0.25, 0.6392]], "relaxed_in": "r²SCAN", "starting_structure": "a calculated one from the Alexandria database"}, "values": {"magnetic_order": "antiferromagnetic", "kind_of_order_is_decided_in_this_method": true, "net_moment_μB_per_formula_unit": 0.0, "site_moments_μB": {"Mn": [3.2, -3.2], "Al": [0.04, -0.04]}, "list_of_orders": [{"order": "the ground state's order (spins opposed in half of the Mn–Mn pairs at 2.62 Å, half at 3.15 Å, half at 4.87 Å and none at 5.70 Å)", "energy_meV_per_magnetic_atom": -119}, {"order": "spins opposed in all of the Mn–Mn pairs at 2.62 Å, none at 3.15 Å, all at 4.87 Å and none at 5.70 Å", "energy_meV_per_magnetic_atom": -99}, {"order": "spins opposed in half of the Mn–Mn pairs at 2.62 Å, half at 3.15 Å, half at 4.87 Å and all at 5.70 Å", "energy_meV_per_magnetic_atom": -80}, {"order": "spins opposed in none of the Mn–Mn pairs at 2.62 Å, none at 3.15 Å, all at 4.87 Å and all at 5.70 Å", "energy_meV_per_magnetic_atom": -77}, {"order": "parallel spins", "energy_meV_per_magnetic_atom": 0}]}, "ground_state": {"method": "r²SCAN", "program": "dft", "energy_above_hull_meV_per_atom": 169}, "notes_on_the_results": {"notes": ["By their coarse meshes of k-points, the list's energies can be several meV off.", "The crystal lies 169 meV per atom above another structure of this formula, one from the Materials Project in space group P4/mmm.", "Spins are opposed in half of the Mn–Mn pairs at 2.62 Å and in half at 3.15 Å. The spins form alternating (102) layers, 2.1 Å apart.", "This is the lowest state found from 24 collinear starts. The list's distances and energies, per Mn, are from rougher runs with fewer k-points, on one structure close to the final one. With the two compared states relaxed and with the full k-points, this state lies 105 meV per Mn below parallel spins. The list leaves out further states, from −27 up.", "In its magnetic order, a distortion strains the crystal by up to 1.3% and shifts atoms by up to 0.05 Å, which is averaged out in the structure that is given."]}}